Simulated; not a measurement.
{"step": "AlH* → Al* + H*", "face": "Ni₂Al₃(10-11)", "about": "Part of a network of reactions for the thermal atomic layer deposition of Ni2Al3 on itself. The slab was cut from the crystal at rev-vdW-DF2's lattice (a = 4.023, c = 4.895 Å), and is 8.5 Å thick, with its lowest 56% of atoms held and Al outermost. In rev-vdW-DF2 it had the lowest surface energy of 27 endings of 9 low-index faces that aren't polar, each in its smallest cell, at chemical potentials midway between those of the film's equilibria with its two neighbouring solids. In rev-vdW-DF2's tests of this slab with Cl, CO and an adatom, a finer k-mesh than the energies' moved an energy of adsorption by up to 0.01 eV (0.9%), a wider cell (where the site was the same) by 0.01 eV (0.9%), and more held layers by 0.04 eV (2.9%), where the percentages are of those energies' mean size.", "method": "Plane-wave PAW DFT in our DFT code. rev-vdW-DF2 made the structures and vibrations, from starts that learned potentials proposed, and r²SCAN+rVV10, optB88-vdW and RPBE are single points on those structures. optB88-vdW is close kin to rev-vdW-DF2, so their agreement shows little, and RPBE has no dispersion, so it binds large fragments too weakly. A star marks what is adsorbed. Each fragment is alone in its cell on a clean face, where a film that grows is crowded and rough. Energies are electronic, with no zero-point energy unless they say so. The slab is Al60Ni30, with its lowest 50 atoms held, in a cell of 1.21 nm² by 22.5 Å, with a dipole correction. Its k-mesh is 2×2 shifted for structures and 3×3 for energies, which are extrapolated from a Gaussian smearing of 0.2 eV. Each energy had a search for lower electronic states. rev-vdW-DF2's also tested for a magnet, and the other methods have spin only where it found one. Wavenumbers are with the slab held still, so by the reduced mass the stretch of a bond to one of its atoms is too low, by up to about half where that atom is much the lighter. Reactants and products are each at their lowest found, and apart, from runs that aren't among those timed here. Atoms count as bonded within 1.22 times the sum of their covalent radii plus 0.1 Å, and hollows of different stacking aren't told apart.", "search": "The learned potential PET-MAD began 18 scans and 40 guesses with the bonds half made, and refined the lowest, which it also tried at 24 other places. Another learned potential climbed from 32 copies of the lowest tops. DFT tried 3 of the lowest paths, and a lower one may exist. Moves between sites and conformers are taken to be faster than the step. One calculator jumped between all these structures, which is the likely cause of any warning on its trajectory's energy.", "known_errors": ["Against 15 barriers of small molecules on Ru, Rh, Ir and NiAl, derived from measurements (three are those of functionals that match molecular beams, one of them RPBE), the mean absolute error was 0.41 eV (46% of the mean size) in rev-vdW-DF2, 0.50 (55%) in r²SCAN+rVV10, 0.35 (39%) in optB88-vdW and 0.16 (18%) in RPBE. On average rev-vdW-DF2 put the 7 from the gas 0.56 eV (77%) too low, the 5 splittings on the surface 0.29 eV (31%) too low and the 3 recombinations 0.28 eV (22%) too high. In rev-vdW-DF2, 29 differences between them of over 0.2 eV (0.87 on average) were 58% off, and 86% had the right sign. So rev-vdW-DF2 missed our pass mark (0.2 eV and 25%, with differences under 50% off and 85% right in sign). RPBE met it. Trends between faces are barely tested. No measured case had a halogen, a precursor or a large ligand, or was on Mo or a silicide.", "In all 26 whole reactions that were checked against tabulated enthalpies (of metal halides, carbonyls and RuO₄), all four methods put the way from the gaseous precursor to the film too far uphill, by a mean 1.6 to 1.9 eV a molecule (47% to 57% of the mean size). Their spread doesn't show this error, and how it's shared among the steps is unknown.", "A random 162 steps were searched again on PET-MAD alone, about three times as hard and from another seed. In rev-vdW-DF2 its top was over 0.1 eV lower (about 14% of a typical barrier) in 24, and that much higher in 11. Only 10 of the lower ones were converged saddles that lead to the products, and those were at most 0.5 eV lower.", "As a test of the program alone, VASP made r²SCAN+rVV10 single points on the same structures for 1099 steps of smaller fragments without spin. Its barriers differed from our DFT code's by a mean 0.004 eV (0.6% of their mean size), and by at most 0.03."], "outcome": "The top is a saddle that was converged on DFT's forces, with a negative curvature along its mode. DFT relaxations from its two sides gave the structures before and after it. Those could stop at 0.05 eV/Å, so either may be a shelf and no true minimum.", "top_above_the_reactants_eV": {"rev-vdW-DF2": 0.48, "r²SCAN+rVV10": 0.62, "optB88-vdW": 0.5, "RPBE": 0.53, "range": "0.14 eV, 26% of their mean size (0.14 eV without RPBE)"}, "reaction_energy_eV": {"rev-vdW-DF2": -0.22, "r²SCAN+rVV10": -0.19, "optB88-vdW": -0.22, "RPBE": -0.22, "range": "0.03 eV, 14% of their mean size (0.03 eV without RPBE)", "signs": "agree"}, "rates": {"about": "By transition-state theory, at kT/h over the highest in free energy of the top and the two sides, with no tunnelling, diffusion or count of equivalent paths. Where two fragments meet, a constant is per site, and is to be multiplied by both coverages. The adsorbate's atoms vibrate harmonically on a rigid slab, with imaginary modes and those under 50 cm⁻¹ raised to that, which understates the entropy of what is loosely bound.", "°C": [200, 300, 400], "forward": {"rev-vdW-DF2_zero_point_change_to_the_top_eV": -0.04, "rev-vdW-DF2_prefactor_over_the_top_at_300_°C_per_s": "7.4e+12", "log10_rate_constant_per_s": {"rev-vdW-DF2": [8.2, 9.0, 9.6], "r²SCAN+rVV10": [6.6, 7.8, 8.5], "optB88-vdW": [7.9, 8.8, 9.5], "RPBE": [7.6, 8.6, 9.2], "range": [1.6, 1.2, 1.1], "range_without_RPBE": [1.6, 1.2, 1.1]}}, "backward": {"rev-vdW-DF2_zero_point_change_to_the_top_eV": -0.04, "rev-vdW-DF2_prefactor_over_the_top_at_300_°C_per_s": "9.7e+12", "log10_rate_constant_per_s": {"rev-vdW-DF2": [5.9, 7.2, 8.1], "r²SCAN+rVV10": [4.7, 6.2, 7.2], "optB88-vdW": [5.7, 7.0, 8.0], "RPBE": [5.4, 6.8, 7.7], "range": [1.2, 1.0, 0.9], "range_without_RPBE": [1.2, 1.0, 0.9]}}}, "in_rev-vdW-DF2": {"apart": {"AlH*": "Al to 4 Al", "Al*": "Al to 4 Al", "H*": "H to 1 Al"}, "along_the_path": {"before": {"eV_against_the_top_on_the_structures_mesh": -0.33, "parting_Al1–H2_Å": 1.79, "bonded": "Al to 4 Al; H to 1 Al"}, "top": {"eV_against_the_top_on_the_structures_mesh": 0.0, "parting_Al1–H2_Å": 2.78, "bonded": "Al to 4 Al; H to 1 Al"}, "after": {"eV_against_the_top_on_the_structures_mesh": -0.38, "parting_Al1–H2_Å": 3.65, "bonded": "Al to 4 Al; H to 1 Al"}}, "at_the_top": {"bonds_to_the_slab_Å": {"Al1–Al(s)": [2.64, 2.65, 2.69, 2.75], "H2–Al(s)": [1.66]}, "bader_charge_e": -0.64, "bader_charges_e": {"Al1": 0.06, "H2": -0.7}, "work_function_eV": {"clean": 3.87, "with_it": 4.12}, "largest_move_of_a_slab_atom_Å": 0.32, "wavenumbers_cm-1": "359i 168 191 206 466 1529", "structure_Å": "Al1 0.00 0.00 1.83; H2 2.11 -1.80 1.68; Al(s) 1.24 1.63 0.10; Al(s) -0.91 -1.82 0.16; Al(s) 1.96 -1.05 0.21; Al(s) -1.49 1.27 0.04"}}, "run_times": ["a search for a fragment's poses with the learned potential PET-MAD (92 atoms): 149 s on 16 vCPUs (Intel Xeon).", "a search for a step's saddles with the learned potential PET-MAD (92 atoms): 886 s on 16 vCPUs (Intel Xeon).", "rev-vdW-DF2 search for a saddle and its ends in our DFT code, with the learned potential PET-MAD choosing the steps (92 atoms): 614 s on 16 vCPUs (AMD EPYC).", "rev-vdW-DF2 relaxation of a slab in our DFT code (90 atoms): 31 s on 16 vCPUs (AMD EPYC).", "rev-vdW-DF2 single point on a slab in our DFT code, with a search for lower electronic states, 3 runs (90 to 92 atoms): 27 to 221 s each on 16 vCPUs (AMD EPYC, Intel Xeon).", "r²SCAN+rVV10 single point on a slab in our DFT code, with a search for lower electronic states, 2 runs (90 to 92 atoms): 115 to 247 s each on 16 vCPUs (AMD EPYC, Intel Xeon).", "optB88-vdW single point on a slab in our DFT code, with a search for lower electronic states, 2 runs (90 to 92 atoms): 38 to 58 s each on 16 vCPUs (AMD EPYC).", "RPBE single point on a slab in our DFT code, with a search for lower electronic states, 2 runs (90 to 92 atoms): 39 to 50 s each on 16 vCPUs (AMD EPYC, Intel Xeon).", "searches for saddles and their ends with a learned potential, and not DFT (92 atoms): 16 s on one shared H100.", "rev-vdW-DF2 force constants of an adsorbate by finite differences in our DFT code (92 atoms): 272 s on 16 vCPUs (AMD EPYC)."]}